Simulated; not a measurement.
{"formula": "AuGa2", "space_group": "Fm-3m", "property": "relaxed structure and ground state", "method": {"name": "SCAN", "program": "VASP 6.6.1", "in_general": "The crystal is relaxed with density functional theory in VASP, a plane-wave PAW code, using SCAN, a meta-GGA functional, with spin. DFT starts from a learned potential's guess (PET-MAD or PET-OMat) where that lies near the starting structure, and from the starting structure too where the guess goes far. A few collinear magnetic orders are tried wherever a moment survives, and the relaxation keeps the starting symmetry unless such an order lowers it. All this is at 0 K, for perfectly ordered crystals, without zero-point energy, spin–orbit coupling, a Hubbard U or long-range dispersion forces. VASP gives the energies, forces and stresses, and our own optimiser moves the atoms and the cell, with the stress corrected for the finite cutoff."}, "structure": {"cell": {"a": 6.014}, "sites": [["Au", "4a", 0, 0, 0], ["Ga", "8c", 0.25, 0.25, 0.25]], "relaxed_in": "SCAN", "starting_structure": "a measured one from the Crystallography Open Database", "before_relaxation": {"space_group": "Fm-3m", "cell": {"a": 6.063}, "sites": [["Au", "4a", 0, 0, 0], ["Ga", "8c", 0.25, 0.25, 0.25]]}}, "values": {"volume_Å3_per_atom": 18.13, "density_g_per_cm3": 10.27, "formation_energy_eV_per_atom": -0.357, "band_gap_eV": 0.0, "magnetic_order": "none"}, "measured": ["Measured at an unlisted temperature: a = 6.063 Å (Wyckoff, Crystal Structures, volume 1, 1963; COD 9009000). The relaxed volume is 2.4% smaller."], "notes_on_the_results": {"notes": ["Relaxed AuGa₂: space group Fm-3m, 3 atoms in the primitive cell, 18.13 Å³ per atom, 10.27 g/cm³", "Neighbours: Au has 8 Ga at 2.60 Å [cube]. Ga has 4 Au at 2.60 Å and 6 Ga at 3.01 Å.", "Formation energy: −0.357 eV per atom, from fcc Au (space group Fm-3m) and α-Ga (space group Cmce).", "Magnetism: no moments. No lower state came from starting with parallel spins.", "Band gap (SCAN): none, so it is a metal. The density of states at the Fermi level, averaged over about 0.1 eV, is 0.29 per eV per atom."]}, "run_times": {"this_calculation": ["VASP, SCAN single point, 3 runs (3 atoms, light settings): from 97 s (432 k-points) to 18 min (432 k-points, spin-polarised) on 4 vCPUs (AMD EPYC), summing to 34 min.", "The learned potential PET-OMat, finite-difference Hessian to precondition DFT's relaxation, 2 runs (3 atoms): 7 to 12 s each on 4 vCPUs.", "VASP, SCAN relaxation (3 atoms, 7×7×7 k-mesh, 4 steps): 5.7 min on 4 vCPUs (AMD EPYC).", "VASP, SCAN relaxation (3 atoms, 2,000 k-points, 3 steps): 4.7 min on 16 vCPUs (AMD EPYC).", "VASP, SCAN single point with band energies (3 atoms, 9×9×9 k-mesh, bands at 83 k-points): 5.8 min on 4 vCPUs (AMD EPYC).", "Together these used 4.3 vCPU-hours."]}}